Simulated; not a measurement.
{"formula": "Ca3Si2O7", "space_group": "Ima2", "property": "electric field gradients and quadrupole couplings", "method": {"name": "r²SCAN", "program": "dft", "known_error": "In our tests on 74 crystals, 83 quadrupole couplings of various elements lay typically 10% from the measured ones, and within 25% four times in five, though small ones can be far off."}, "notes": ["The gradients are for atoms at rest. Vzz is the tensor's principal value of largest size. A coupling is the size of eQVzz/h, for the isotope's tabulated quadrupole moment Q (Stone, IAEA, INDC(NDS)-0833, 2021). A site's number counts its element's sites in the structure's order.", "The remaining notes are on the crystal's structure and ground state.", "The gap in r²SCAN is typically 20 to 30% too narrow, by our tests."], "caution": "Some of these results are doubtful; see the notes after them.", "values": {"sites": {"Ca1": {"Vzz_1e21_V_per_m2": 1.99, "asymmetry": 0.85, "isotope": "43Ca", "quadrupole_coupling_size_MHz": 1.97, "highest_NQR_line_MHz": 0.389}, "Ca2": {"Vzz_1e21_V_per_m2": 2.93, "asymmetry": 0.14, "isotope": "43Ca", "quadrupole_coupling_size_MHz": 2.89, "highest_NQR_line_MHz": 0.618}, "Ca3": {"Vzz_1e21_V_per_m2": -1.9, "asymmetry": 0.32, "isotope": "43Ca", "quadrupole_coupling_size_MHz": 1.88, "highest_NQR_line_MHz": 0.398}, "Ca4": {"Vzz_1e21_V_per_m2": -4.12, "asymmetry": 0.84, "isotope": "43Ca", "quadrupole_coupling_size_MHz": 4.07, "highest_NQR_line_MHz": 0.806}, "Si1": {"Vzz_1e21_V_per_m2": 3.46, "asymmetry": 0.75}, "Si2": {"Vzz_1e21_V_per_m2": -1.63, "asymmetry": 0.13}, "Si3": {"Vzz_1e21_V_per_m2": 4.4, "asymmetry": 0.46}, "O1": {"Vzz_1e21_V_per_m2": 3.99, "asymmetry": 0.01, "Vzz_axis": "along b (towards a neighbouring Si)", "isotope": "17O", "quadrupole_coupling_size_MHz": 2.47, "highest_NQR_line_MHz": 0.742}, "O2": {"Vzz_1e21_V_per_m2": 4.66, "asymmetry": 0.05, "Vzz_axis": "towards a neighbouring Si", "isotope": "17O", "quadrupole_coupling_size_MHz": 2.88, "highest_NQR_line_MHz": 0.864}, "O3": {"Vzz_1e21_V_per_m2": 5.77, "asymmetry": 0.78, "Vzz_axis": "at 29° to its shortest bond (to Si)", "isotope": "17O", "quadrupole_coupling_size_MHz": 3.57, "highest_NQR_line_MHz": 0.979}, "O4": {"Vzz_1e21_V_per_m2": 3.68, "asymmetry": 0.17, "Vzz_axis": "towards a neighbouring Si", "isotope": "17O", "quadrupole_coupling_size_MHz": 2.28, "highest_NQR_line_MHz": 0.679}, "O5": {"Vzz_1e21_V_per_m2": 3.94, "asymmetry": 0.59, "Vzz_axis": "towards a neighbouring Si", "isotope": "17O", "quadrupole_coupling_size_MHz": 2.44, "highest_NQR_line_MHz": 0.69}, "O6": {"Vzz_1e21_V_per_m2": 4.51, "asymmetry": 0.23, "Vzz_axis": "towards a neighbouring Si", "isotope": "17O", "quadrupole_coupling_size_MHz": 2.79, "highest_NQR_line_MHz": 0.828}, "O7": {"Vzz_1e21_V_per_m2": 4.28, "asymmetry": 0.12, "Vzz_axis": "towards a neighbouring Si", "isotope": "17O", "quadrupole_coupling_size_MHz": 2.65, "highest_NQR_line_MHz": 0.792}, "O8": {"Vzz_1e21_V_per_m2": 3.85, "asymmetry": 0.16, "Vzz_axis": "towards a neighbouring Si", "isotope": "17O", "quadrupole_coupling_size_MHz": 2.38, "highest_NQR_line_MHz": 0.711}}}, "structure": {"cell": {"a": 21.969, "b": 5.085, "c": 11.436}, "sites": [["Ca", "4a", 0, 0, 0], ["Ca", "4b", 0.25, 0.0011, 0.2983], ["Ca", "8c", 0.1043, 0.5031, 0.2299], ["Ca", "8c", 0.1682, 0.5032, 0.5231], ["Si", "4a", 0, 0, 0.2527], ["Si", "4b", 0.25, 0.5728, 0.1091], ["Si", "8c", 0.1004, 0.0588, 0.4204], ["O", "4b", 0.25, 0.2472, 0.6095], ["O", "4b", 0.25, 0.7078, 0.9779], ["O", "8c", 0.041, 0.1878, 0.3428], ["O", "8c", 0.0419, 0.6788, 0.6716], ["O", "8c", 0.0917, 0.1931, 0.5476], ["O", "8c", 0.0962, 0.7426, 0.4156], ["O", "8c", 0.1589, 0.1982, 0.3583], ["O", "8c", 0.1912, 0.7032, 0.1759]], "relaxed_in": "r²SCAN", "starting_structure": "a measured one from the Crystallography Open Database"}, "ground_state": {"method": "r²SCAN", "program": "dft", "energy_above_hull_meV_per_atom": 1, "magnetic_order": "none"}, "notes_on_the_results": {"notes": ["By Löwdin's projections, O2's p orbital along the axis of Vzz holds 1.65 electrons, and the two across it 1.75 each on average; O3's p orbital along the axis of Vzz holds 1.61 electrons, and the two across it 1.78 each on average; O6's p orbital along the axis of Vzz holds 1.64 electrons, and the two across it 1.76 each on average. These counts move charge from anions to cations, so they compare only between sites with like neighbours, and to about 0.03 electron. So small an imbalance says little about the gradient.", "Where the asymmetry is near 1, Vzz's sign and axis say little."]}, "run_times": {"this_property": ["r²SCAN single point with electric field gradients (48 atoms, 64 k-points): 28 s on 16 vCPUs (Intel Xeon).", "r²SCAN single point (48 atoms, 64 k-points): 65 s on 16 vCPUs (Intel Xeon).", "Together these used 25 vCPU-minutes."]}}